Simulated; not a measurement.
{"formula": "LuNi", "space_group": "Pnma", "property": "relaxed structure and ground state", "method": {"name": "r²SCAN", "program": "VASP 6.6.1", "in_general": "The crystal is relaxed with density functional theory in VASP, a plane-wave PAW code, using r²SCAN, a meta-GGA functional, with spin. DFT starts from a learned potential's guess (PET-MAD or PET-OMat) where that lies near the starting structure, and from the starting structure too where the guess goes far. A few collinear magnetic orders are tried wherever a moment survives, and the relaxation keeps the starting symmetry unless such an order lowers it. All this is at 0 K, for perfectly ordered crystals, without zero-point energy, spin–orbit coupling, a Hubbard U or long-range dispersion forces. VASP gives the energies, forces and stresses, and our own optimiser moves the atoms and the cell, with the stress corrected for the finite cutoff."}, "values": {"volume_Å3_per_atom": 18.52, "density_g_per_cm3": 10.48, "formation_energy_eV_per_atom": -0.441, "cohesive_energy_eV_per_atom": 4.91, "band_gap_eV": 0.0, "magnetic_order": "none"}, "structure": {"cell": {"a": 6.949, "b": 4.009, "c": 5.317}, "sites": [["Lu", "4c", 0.1796, 0.25, 0.1303], ["Ni", "4c", 0.0361, 0.25, 0.6239]], "relaxed_in": "r²SCAN", "starting_structure": "a calculated one from the Materials Project", "before_relaxation": {"space_group": "Pnma", "cell": {"a": 6.887, "b": 4.015, "c": 5.297}, "sites": [["Lu", "4c", 0.1798, 0.25, 0.1321], ["Ni", "4c", 0.0355, 0.25, 0.626]]}}, "notes_on_the_results": {"notes": ["Relaxed LuNi: space group Pnma, 8 atoms in the primitive cell, 18.52 Å³ per atom, 10.48 g/cm³", "Neighbours: Lu has 7 Ni (3 at 2.81, 3 at 2.82 and 1 at 2.87 Å) and 6 Lu (4 at 3.47 and 2 at 3.49 Å). Ni has 2 Ni at 2.45 Å (110° apart) and 7 Lu (3 at 2.81, 3 at 2.82 and 1 at 2.87 Å).", "Formation energy: −0.441 eV per atom, from hcp Lu (space group P6_3/mmc, ferromagnetic in r²SCAN, unlike the real metal; the moments lower it by about 25 meV per atom) and ferromagnetic fcc Ni (space group Fm-3m).", "Cohesive energy: 4.91 eV per atom, from free atoms. The elements' own are Lu 4.31, Ni 4.63. These all leave out spin–orbit coupling, which usually lowers a free atom's energy more than a bound one's, and so would probably lower the crystal's cohesive energy.", "Magnetism: no moments. No lower state came from starting with parallel spins.", "Band gap (r²SCAN): none, so it is a metal. The density of states at the Fermi level, averaged over about 0.1 eV, is 0.58 per eV per atom."]}, "run_times": {"this_calculation": ["VASP, r²SCAN single point, 4 runs (8 atoms, light settings): from 4.4 min (160 k-points) to 22 min (160 k-points, spin-polarised) on 4 vCPUs, summing to 43 min.", "VASP, r²SCAN single point (8 atoms, 280 k-points): 5.1 min on 16 vCPUs (AMD EPYC).", "The learned potential PET-OMat, finite-difference Hessian to precondition DFT's relaxation (8 atoms): 7 s on 4 vCPUs (Intel Xeon).", "VASP, r²SCAN relaxation (8 atoms, 120 k-points, 5 steps): 14 min on 16 vCPUs (AMD EPYC).", "VASP, r²SCAN single point with band energies (8 atoms, 280 k-points, bands at 170 k-points): 14 min on 16 vCPUs (AMD EPYC).", "Together these used 12 vCPU-hours."]}}